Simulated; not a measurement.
{"subject": "Segregation of Ru in place of Co to the coincidence interface of Si-terminated CoSi2(111) with β-Si3N4(0001)", "series": ["Guests in place of Co at the coincidence interface of Si-terminated CoSi2(111) with β-Si3N4(0001), in which the guest changes", "Ru in place of Co at the interfaces of CoSi2 (fluorite), in which the other material or the faces that meet changes"], "method": "Plane-wave PAW r²SCAN, at a cutoff of 510 eV, with no spin–orbit coupling, zero-point energy or entropy. The periodic cell has 116 sites and one guest for every 0.49 nm² of the interface, 7.5 Å from its images. Its size is fixed, and its second interface, whose atoms are held, is 15.3 Å away across the CoSi2. The learned potential PET-MAD proposed forms at the interface from 24 starts. r²SCAN relaxed 2 of those forms, mostly the likeliest to be lowest. The perfect crystal, in a cell of 96 sites, was searched likewise. Throughout, the perfect crystal included, the guest replaces one Co atom. It may prefer another sort of site, which isn't compared here. A guest beside a vacancy wasn't tried, and a large one may lie lower there. Nor was it tried on the sites of the Si3N4 or inside that, where it may lie lower. Relaxations ran to 0.015 eV/Å, looser than the program's default, on 6 k-points with a Gaussian smearing of 0.25 eV. Each energy is a single point on 42 k-points, at a smearing of 0.15 eV, with a search for lower electronic states, extrapolated to no smearing. In those the program solves a few k-points and interpolates to the rest, which isn't its default, and the search's trials take a coarser mesh. The other cells' meshes are about as dense. The other methods are such single points on r²SCAN's lowest structures, scaled to their own volume of CoSi2: PBEsol (480 eV, lengths × 0.9993) and RPBE (480 eV, lengths × 1.0144). Neighbours are an element's atoms up to 1.25 times as far as its nearest. A segregation energy is a form's energy less that of the guest's lowest form in the perfect crystal, so a negative one means that the interface binds it. Whether the guest would dissolve or precipitate isn't tested.", "known_errors": "In our tests on 6 cases at interfaces, twice the area moved the lowest segregation energy by 0.04 eV on average (8% of the mean size, and at most 0.11 eV), and the change in the work of separation by 0.07 eV on average (8% of the mean size, and at most 0.18 eV). Harder searches on other potentials found a form over 0.05 eV lower, in the bulk or at the interface, in none of 20 random cases, and on the faces in 4 of 20. None of those tests had a compound wire or SiO2. ", "lab_check": "Too few measurements could be compared to pass or fail our segregation energies at interfaces. Against the only one, a loosely measured enthalpy at Al's interface with Al₂O₃, r²SCAN bound the guest too weakly, by 57% of the measured size.", "clean_interface": {"method": "r²SCAN", "surface_cells_of_wire_and_partner": [4, 1], "angle_between_their_shortest_lattice_vectors_deg": 0.0, "wire_strain_percent": 0, "partner_principal_strains_percent": [-1.2, -1.2], "wire_thickness_A": 15.3, "partner_thickness_A": 11.9, "wire_atoms_in_a_full_layer": 12, "wire_atoms_added_at_the_interface": 0, "wires_outer_layers": [{"atoms": 12, "spacing_from_the_partners_first_layer_A": 2.38}], "pairs_across_the_interface": {"Co-N": {"shortest_A": 2.93}, "Co-Si": {"shortest_A": 2.3, "within_2.84_A": {"pairs_per_nm2": 6.1, "mean_A": 2.3}}, "Si-N": {"shortest_A": 1.77, "within_2.18_A": {"pairs_per_nm2": 8.2, "mean_A": 1.8}}, "Si-Si": {"shortest_A": 2.6, "within_2.66_A": {"pairs_per_nm2": 6.1, "mean_A": 2.6}}}, "a_layer_of_the_wire": "It has 3 planes, over which its values are means. The outermost plane is 1.64 Å from the partner's first layer.", "work_of_separation_J_m2": 3.08, "work_of_parting_one_layer_within_the_wire_J_m2": 3.13, "found_by": "learned potentials' searches over translations and the number of the wire's formula units, with the lowest forms relaxed in r²SCAN. The orientation and termination were chosen, and the interface was kept sharp."}, "doubts": ["Some of these results are doubtful; see the notes after them."], "in_the_perfect_crystal": [{"form": "in place of Co", "r²SCAN": {"site_without_the_guest": {"neighbours": "8 Si at a mean 2.30 Å", "Voronoi_volume_A3": 10.6}, "guest_to_neighbours_A": {"Si": [2.4, 2.4, 2.4, 2.4, 2.41, 2.41, 2.41, 2.41]}, "guest_Voronoi_volume_A3": 12.1, "largest_move_of_the_host_A": 0.11, "guest_Bader_charge_e": -1.62}}], "at_the_interface": [{"form": "in place of Co, 1.7 Å from the plane (the roomiest site)", "such_places_per_nm2": 2.04, "r²SCAN": {"site_without_the_guest": {"neighbours": "7 Si at a mean 2.32 Å", "Voronoi_volume_A3": 12.5}, "guest_to_neighbours_A": {"Si": [2.39, 2.41, 2.41, 2.41, 2.48, 2.48, 2.49]}, "guest_Voronoi_volume_A3": 14.6, "largest_move_of_the_host_A": 0.19, "guest_Bader_charge_e": -1.1, "segregation_energy_eV": -1.11}}, {"form": "in place of Co, 1.5 Å from the plane (the tightest site)", "such_places_per_nm2": 6.13, "r²SCAN": {"site_without_the_guest": {"neighbours": "8 Si at a mean 2.31 Å and 2 N at a mean 3.04 Å", "Voronoi_volume_A3": 10.7}, "guest_to_neighbours_A": {"Si": [2.33, 2.34, 2.36, 2.37, 2.43, 2.47, 2.57, 2.68], "N": [3.1, 3.3, 3.79], "Co": [3.17, 3.35, 3.7, 3.78, 3.81, 3.82, 3.91]}, "guest_Voronoi_volume_A3": 12.9, "largest_move_of_the_host_A": 0.34, "guest_Bader_charge_e": -1.42, "segregation_energy_eV": -0.67}}], "lowest_form": {"segregation_energy_eV": {"r²SCAN": -1.11, "PBEsol": -0.94, "RPBE": -0.92}, "agreement": "The methods agree on the sign. In r²SCAN, PBEsol and RPBE the interface binds the guest. They span 0.19 eV, or 17% of the largest."}, "cohesion": {"method": "The cell is parted between its two materials by 13 Å of vacuum, with a dipole correction, and relaxed. The change in the work of separation is the guest's energy on the faces less that in its lowest form at the interface (Rice and Wang's measure), so a positive one strengthens it and a negative one embrittles it. This is ideal brittle parting, with no plasticity, and it matters only as far as the guest gathers there. r²SCAN relaxed 1 of the potential's forms on the faces. The two materials stay joined at the cell's second interface.", "lab_check": "This sort missed its lab check, of the sign of a guest's effect on adhesion. With the guest in the lowest form that counted on either face, r²SCAN (in some cases r²SCAN+rVV10) had the right sign in 12 of 13 cases where it lowers a measured adhesion, and in 6 of 11 where it raises one (3 of 11 before we found values on oxides' faces unsound, and stopped counting them). With the guest kept on the wire's face those were 9 of 13 and 9 of 11. Most of the measurements are loose, and a bare face can be far more reactive than a real one.", "doubts": ["Some of these results are doubtful; see the notes after them."], "with_the_guest_on_the_face_of_the_wire": {"form": "in place of Co, 0.4 Å beneath the outermost plane of the face of CoSi2, though open to the vacuum", "r²SCAN": {"site_without_the_guest": {"neighbours": "7 Si at a mean 2.29 Å"}, "guest_to_neighbours_A": {"Si": [2.36, 2.37, 2.37, 2.44, 2.44, 2.44, 2.48]}, "largest_move_of_the_host_A": 0.17, "guest_Bader_charge_e": -1.3, "change_in_work_function_eV": -0.08, "segregation_energy_eV": -0.53}, "change_in_work_of_separation_eV_per_guest": {"r²SCAN": 0.59, "PBEsol": 0.47, "RPBE": 0.5}, "at_this_coverage": {"r²SCAN": {"J_m2": 0.19, "percent_of_the_clean_work": 6.3}}, "agreement": "The methods agree on the sign. In r²SCAN, PBEsol and RPBE it raises the work of this parting, which may not be the easiest. They span 0.12 eV, or 20% of the largest."}, "with_the_guest_on_the_face_of_the_other_material": "No form there counted, so there's no value, though that parting may be the easier one.", "notes_on_the_results": {"doubts": ["So its faces are metastable, and the value of a guest that disturbs them is unsure by up to about 0.8 eV."]}}, "structure": {"about": "The lowest form at the interface, relaxed in r²SCAN, in Å, from the guest outwards. The interface is normal to z.", "cell": [[7.517, 0.0, 0.0], [-3.759, 6.51, 0.0], [3.759, -2.17, 27.273]], "atoms": "Ru 0.00 0.00 0.00; Si 0.00 0.00 -2.39; Si -0.26 -2.24 -0.84; Si 2.07 0.90 -0.84; Si -1.82 1.35 -0.84; Si -1.85 -1.42 0.85; Si 2.16 -0.88 0.85; Si -0.31 2.32 0.85; Co 1.71 -2.91 0.09; Co -3.38 -0.02 0.09; Co 1.67 2.94 0.09; N -1.42 -1.92 2.47; N 2.38 -0.26 2.48; N -0.95 2.20 2.47; Co 1.94 1.02 -3.06; Co -0.09 -2.18 -3.06; Co -1.85 1.17 -3.06; N 0.00 0.01 3.86; Si -1.38 -0.99 3.90; Si 1.55 -0.69 3.90; Si -0.17 1.70 3.90; Si 1.45 -3.25 2.35; Si -3.55 0.38 2.35; Si 2.10 2.89 2.35; Si -3.66 -0.02 -2.31; Si -3.76 2.18 0.49; Si 3.76 -2.16 -0.74; Si 1.85 -1.12 -3.86; Si -1.90 -1.04 -3.86; Si 0.04 2.17 -3.86; Si -1.91 3.36 -2.31; N 1.37 -2.39 3.86; N -2.76 0.02 3.86; N 1.39 2.39 3.86; N -3.76 2.18 2.35; Co 3.76 -2.16 -3.06; Si 1.88 1.08 -5.37; Si -0.01 -2.17 -5.37; Si -1.88 1.10 -5.37; Si -3.76 2.17 -3.86; N -1.40 -1.94 5.34; N 2.39 -0.23 5.34; N -0.99 2.20 5.34; Si 1.38 -3.31 5.32; Co 1.87 -1.09 -6.14; Co -1.88 -1.07 -6.14; Co 0.00 2.17 -6.14; Si 3.96 0.48 5.32; N 0.00 0.01 6.79; N -3.76 2.18 5.30; Si 3.76 -2.16 -5.37; Si 0.00 0.00 -6.90; Si -5.71 3.19 -2.31; Si -1.37 -1.02 6.80; Si 1.58 -0.67 6.80; Si -0.20 1.71 6.80; N 1.40 -2.38 6.78; N -2.76 -0.01 6.78; N 1.37 2.41 6.78; Co -3.76 2.17 -6.15; Si -3.76 0.00 -6.91; Si -1.88 3.26 -6.90; N -1.39 -1.94 8.26; N 2.39 -0.22 8.26; N -0.99 2.19 8.26; Si -1.86 -1.10 -8.43; Si 1.90 -1.05 -8.43; Si -0.03 2.18 -8.43; Si 5.95 -3.65 5.32; Si 1.38 -3.31 8.24; Si 3.96 0.48 8.24; Co 0.00 0.01 -9.21; N -3.76 2.18 8.22; Si -3.76 2.18 -8.44; Si -5.64 3.26 -6.91; N 0.00 0.01 9.72; Si -1.38 -1.00 9.72; Si 1.57 -0.68 9.72; Si -0.19 1.71 9.72; Co -3.71 0.02 -9.21; Co -1.91 3.30 -9.21; N 1.40 -2.39 9.70; N -2.78 -0.01 9.70; N 1.38 2.42 9.70; Si -1.84 1.13 -9.97; Si -0.05 -2.15 -9.98; Si 1.89 1.04 -9.98; Si 3.76 -2.16 -9.88; Si 5.94 -3.65 8.24; Co -5.66 3.22 -9.21; N -1.39 -1.91 11.18; N 2.36 -0.23 11.18; N -0.97 2.17 11.18; Si 0.00 0.01 -11.56; Si 1.39 -3.35 11.14; Si 3.92 0.49 11.14; N -3.76 2.18 11.14; Si -3.59 0.01 -11.47; Si -1.97 3.41 -11.47; Co -0.27 -2.14 -12.31; Co -1.73 1.32 -12.31; Co 2.00 0.85 -12.31; N 0.00 0.01 12.69; Si -1.49 -1.04 12.69; Si 1.65 -0.76 12.69; Si -0.16 1.82 12.69; Co 3.76 -2.16 -12.14; N 1.42 -2.45 12.58; Si 5.97 -3.62 11.14; Si -5.72 3.11 -11.47; Si -1.98 -0.90 -13.07; Si 1.78 -1.25 -13.07; Si 0.20 2.18 -13.07; N 4.68 0.01 12.58; Si -3.76 2.18 -12.71; N 5.18 -4.05 12.58"}, "notes_on_the_results": {"doubts": ["This cell is only 7.5 Å wide, so its energies depend on the coverage. "]}, "run_times": ["relaxations with the learned potential PET-MAD, which propose the guest's sites, 3 runs (96 to 116 atoms): 43 to 96 s each on 16 vCPUs (AMD EPYC, Intel Xeon).", "r²SCAN relaxation, 11 runs (96 to 116 atoms): 67 to 290 s each on 8 vCPUs (AMD EPYC, Intel Xeon).", "r²SCAN single point, with a search for lower electronic states, in the DFT code, 5 runs (96 to 116 atoms): 477 to 1,513 s each on 8 vCPUs (AMD EPYC, Intel Xeon).", "PBEsol stresses of the perfect crystal, for its lattice, in the DFT code (3 atoms): 6 s on 16 vCPUs (AMD EPYC).", "PBEsol single point, with a search for lower electronic states, in the DFT code, 5 runs (96 to 116 atoms): 275 to 790 s each on 8 vCPUs (AMD EPYC, Intel Xeon).", "RPBE stresses of the perfect crystal, for its lattice, in the DFT code (3 atoms): 6 s on 16 vCPUs (AMD EPYC).", "RPBE single point, with a search for lower electronic states, in the DFT code, 5 runs (96 to 116 atoms): 225 to 1,279 s each on 8 vCPUs (AMD EPYC, Intel Xeon).", "r²SCAN single point, with a search for lower electronic states, in the DFT code (116 atoms): 40 s on one H200.", "r²SCAN single point, with a search for lower electronic states, in the DFT code (116 atoms): 578 s on 16 vCPUs (Intel Xeon).", "PBEsol single point, with a search for lower electronic states, in the DFT code (116 atoms): 23 s on one H200.", "RPBE single point, with a search for lower electronic states, in the DFT code (116 atoms): 22 s on one H200."]}